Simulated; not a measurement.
{"formula": "SrEu2NpO6", "space_group": "C2/m", "property": "Mössbauer parameters", "of": {"nucleus": "237Np"}, "method": {"name": "r²SCAN", "program": "dft", "known_error": "In our tests its isomer shifts missed 6 measured ones by 6 mm/s on average, of a range of 92."}, "notes": ["The parameters are for atoms at rest. They are calculated with harder PAW data than usual. Velocities are for the γ ray of 59.54 keV. They are calculated without the U, on the structure and in the magnetic order that r²SCAN+U gave. The coupling is eQVzz, for the ground level's tabulated quadrupole moment Q of +3886 mb (Stone, IAEA, INDC(NDS)-0833, 2021).", "The isomer shift is against NpAl₂, from the density at the nucleus by a straight line that is fitted to the measured shifts of 6 sites. So few sites, of which only one is in a metal, make the known error itself unsure. The one of Np(VI) was missed by 16 mm/s when it was left out of the fit. We haven't compared this nucleus's calculated couplings with measured ones.", "Spin–orbit coupling is left out, which can move the gradients at and beside Eu and Np. In our tests it moved some heavy elements' by next to nothing, and Bi's in Bi₂Se₃ by over half.", "The gradients are those of the magnetic state, whose order, uneven filling of the orbitals or slight distortion can give a site a gradient or an asymmetry that the structure's symmetry forbids.", "The remaining notes are on the crystal's structure and ground state.", "One compound that might be among its lowest competing phases, Eu₄Np₃O₁₂ (structure by analogy, space group P1, with 19 atoms in its primitive cell), went uncalculated, so the energy above the hull may be too low.", "r²SCAN can make the volume of a compound of divalent Eu 5% too small. It also binds trivalent Eu too weakly, by about 0.6 eV for each Eu atom beyond its usual error, in our test against measurement.", "The ground state's moments on neptunium are the spins alone, without the orbital moments that spin–orbit coupling brings. The real moments on neptunium, and their order, may be quite different, or they may vanish.", "r²SCAN+U can choose the wrong magnetic order, or give one to a crystal that really has none."], "caution": "The crystal's structure or ground state is in some doubt; see the notes after the results.", "structure": {"cell": {"a": 10.676, "b": 6.049, "c": 5.984, "beta": 123.19}, "sites": [["Sr", "2a", 0, 0, 0], ["Eu", "4i", 0.2499, 0, 0.7067], ["Np", "2d", 0, 0.5, 0.5], ["O", "4i", 0.2849, 0, 0.1336], ["O", "8j", 0.0905, 0.2607, 0.3589]], "relaxed_in": "r²SCAN+U (U = 1 eV on Np)", "starting_structure": "a calculated one from the Open Quantum Materials Database"}, "values": {"sites": {"Np": {"isomer_shift_mm_per_s": -40, "quadrupole_coupling_mm_per_s": null}}}, "ground_state": {"method": "r²SCAN+U", "program": "dft", "energy_above_hull_meV_per_atom": 96, "magnetic_order": "antiferromagnetic"}, "notes_on_the_results": {"notes": ["At Np the calculation gives a quadrupole coupling eQVzz of −52.99 mm/s, from Vzz = −27.1 and η = 0.10 to 0.11 (a coarser mesh of k-points changes it by 2.67 mm/s), with Vzz in 10²¹ V/m².", "No quadrupole coupling is given as a value, since the f shell may be partly filled, and this calculation can't be relied on for which of its orbitals are filled.", "No hyperfine field is given, since at Np it usually comes mostly from the 5f electrons' orbital moment, which needs spin–orbit coupling.", "The remaining notes are on the crystal's structure and ground state.", "Its Eu has a moment of about 6 μB, which marks it as trivalent, or nearly so. The real trivalent ion has no moment in its ground state, since its orbital moment, which is left out here, cancels its spin. r²SCAN+U also puts its one empty majority-spin 4f level at or just above the Fermi level, which closes any real gap or makes it far too narrow.", "In its magnetic order, a distortion shifts atoms by up to 0.02 Å, which is averaged out in the structure that is given.", "The electrons with a U may settle in several states, and this is the lowest that a search found in this cell.", "r²SCAN puts europium's filled 4f states too high, which often closes a gap. In that functional the crystal's electrons nearly fill whole bands, so the real one may well be a semiconductor."]}, "run_times": {"this_property": ["r²SCAN single point (20 atoms, 32 k-points, spin-polarised): 4.0 min on 16 vCPUs (AMD EPYC).", "r²SCAN single point (20 atoms, 288 k-points, spin-polarised): 45 min on 32 vCPUs (Intel Xeon).", "r²SCAN single point, with its SCF unconverged (20 atoms, 288 k-points, spin-polarised): 20 min on 16 vCPUs (Intel Xeon).", "r²SCAN single point with electric field gradients, with its SCF unconverged (20 atoms, 600 k-points, spin-polarised, 800 eV cutoff): 33 min on 32 vCPUs (Intel Xeon).", "r²SCAN single point with electric field gradients, with its SCF unconverged (20 atoms, 288 k-points, spin-polarised, 800 eV cutoff): 58 min on 16 vCPUs (Intel Xeon).", "r²SCAN single point with electric field gradients (20 atoms, 600 k-points, spin-polarised, 800 eV cutoff): 14 min on 32 vCPUs (AMD EPYC).", "r²SCAN single point with electric field gradients (20 atoms, 288 k-points, spin-polarised, 800 eV cutoff): 42 min on 16 vCPUs (AMD EPYC).", "Together these used 82 vCPU-hours."]}}